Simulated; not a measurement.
{"formula": "IrPt3B2", "space_group": "C2/m", "property": "optical response and colour of a metal", "method": {"name": "r²SCAN", "program": "dft", "known_error": "In our tests on 21 metals, its reflectance near 633 nm missed the measured one by 4 percentage points in the median, but by 19 to 28 in copper, TiN and AuAl₂, and in an earlier test by 38 in VN."}, "notes": ["The spectrum is that of independent particles, without local fields or spin–orbit coupling. The free electrons' damping isn't calculated, but taken as 0.1 eV. The transitions between bands are smeared by 0.1 eV, and their lifetimes, which would smooth peaks and dips, are left out.", "A reflectance is a flat surface's at normal incidence, and the colour is that of its mirror reflection in daylight. They and ε are means over polarisations. The film is free-standing and has that mean ε, and the sunlight is AM1.5G. The sphere is far smaller than the wavelength, and a value for a range is a mean over photon energy.", "The lowest plasmon is taken as the first energy at which ε₁ rises through zero with an ε₂ under 2, or under 5 if that zero is sharp. The strongest peak of energy loss can lie far higher. Over 8 eV ε₁ often grazes zero, so the plasmon can be many eV wide, and another zero could have counted. Its energy hasn't been tested against measurement."], "caution": "The crystal's structure or ground state is in some doubt; see the notes after the results.", "values": {"unscreened_plasma_energy_of_free_electrons_eV": 5.39, "least_unscreened_plasma_energy_over_polarisations_eV": 4.83, "polarisation_of_plasmon_and_onset": "in the direction in which the crystal conducts best", "lowest_plasmon_eV": 20.4, "interband_onset_eV": null, "reflectance_percent": {"450 nm": 48, "550 nm": 51, "633 nm": 53, "650 nm": 54}, "permittivity_at_633_nm": {"ε1": -2.6, "ε2": 15}, "interband_ε2": {"0.5 eV": 93, "0.75 eV": 47, "1 eV": 33, "1.25 eV": 23, "1.5 eV": 18, "2 eV": 15, "3 eV": 13, "5 eV": 9.2}, "plasmonic_quality_−ε1/ε2_at_633_nm": 0.17, "colour_CIELAB": {"L*": 76, "a*": 0, "b*": 3, "C*": 3}, "sunlight_absorbed_by_an_opaque_piece_percent": 36, "daylight_through_a_10_nm_film_percent": 28, "width_of_hyperbolic_range_eV": 0.0, "absorption_of_a_small_sphere_in_water_um2_per_um3": {"400 to 700 nm": 17, "700 to 1350 nm": 5.3}, "mean_interband_ε2_from_800_to_2500_nm": 37}, "structure": {"cell": {"a": 12.35, "b": 3.447, "c": 7.913, "beta": 113.1}, "sites": [["Ir", "4i", 0.07, 0, 0.1859], ["Pt", "4i", 0.1798, 0, 0.5535], ["Pt", "4i", 0.2978, 0, 0.9206], ["Pt", "4i", 0.4379, 0, 0.3027], ["B", "4i", 0.1109, 0, 0.9253], ["B", "4i", 0.3731, 0, 0.6441]], "relaxed_in": "r²SCAN", "starting_structure": "a calculated one from the Alexandria database"}, "ground_state": {"method": "r²SCAN", "program": "dft", "energy_above_hull_meV_per_atom": 43, "magnetic_order": "none"}, "notes_on_the_results": {"notes": ["The free electrons' plasma energy is 5.39 eV (5.9 along b, 5.4 at 8° from a and 4.8 nearly perpendicular to the ab plane). The plasmon is given for light polarised in the direction in which the crystal conducts best. That polarisation's ε₁ first rises through zero at 2.24 eV, but with an ε₂ of 15 that is too damped to count as a plasmon. The lowest zero that is sharp, or has little loss, is the plasmon at 20.40 eV.", "For light polarised in the direction in which the crystal conducts best, the ε₂ of the transitions between bands is already over 1 at 0.3 eV, the lowest energy that is looked at, so no onset is given. A clear window, in which it stays under 1 just above the plasmon, is looked for only where the plasmon lies under 5 eV.", "The absorption of a small sphere of it in water has no strong, clear peak between 0.5 and 5 eV, but rises to 48 μm² per μm³ by 5 eV. The sphere's plasmon needs ε₁ near −3.5 and a small ε₂.", "From 3.09 eV to 4.12 eV, ε₁ is negative for one polarisation and positive for another, and that is the widest of several such stretches. But to count as hyperbolic it has to be larger in size than ε₂ in both, and no such range is 0.05 eV wide. Within that stretch it comes nearest at 3.52 eV, where ε is −0.95 + 11i at 25° from a and 1.2 + 12i at 49° from c.", "The remaining notes are on the crystal's structure and ground state.", "Started from a learned potential's guess instead, DFT relaxes the crystal into another form, with space group C2/m and 13.02 Å³ per atom, which is 21 meV per atom lower, and which the energy above the hull doesn't count."]}, "run_times": {"this_property": ["r²SCAN single point with independent-particle optics (12 atoms, 441 k-points, 168 bands, k·p interpolation between the k-points): 73 s on 16 vCPUs (AMD EPYC)."]}}